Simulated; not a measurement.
{"formula": "MnCuAu2", "space_group": "Fm-3m", "property": "orbital make-up of the electronic states", "method": {"name": "r²SCAN, with Löwdin's projections of the states", "program": "our DFT code", "known_error": "In our tests on 61 crystals, our DFT code and VASP agreed within 0.05 eV on a centre and 1 point on a share nine times in ten, but another choice of orbitals often changes a share by 10 to 60% of itself, and typically moves a centre by 0.1 eV, or by 0.3 for an early metal's d and 0.7 for a metal's p."}, "notes": ["Our DFT code projects the states on free atoms' orbitals, made orthogonal by Löwdin's method, and our own script averages over energy, so counts and shares are approximate.", "A shell's centre is the mean energy of the middle 80% of its filled states, over all its element's atoms, and its marks are the means around their 10% and 90% points. Its count includes its share of the bonds, so a formally empty shell has one too.", "Energies are from the Fermi level, and states are counted down to −12 eV. A shell may have gaps between its marks, so its centre is a mean and needn't be a level. Weight in a distant band can pull a mark far out, and the centre too.", "Densities of states are of both spins, and are converged to about 5%, except beside narrow peaks and in dips. Those at the Fermi level are averaged over about 0.1 eV, so beside a steep edge they take in its tail.", "These states are calculated without spin–orbit coupling, which would split Au 5d.", "The remaining notes are on the crystal's structure and ground state.", "r²SCAN can give a metal moments that are too large, or that the real one lacks, and can choose the wrong order."], "caution": "Some of these results are doubtful; see the notes after them.", "structure": {"cell": {"a": 6.282}, "sites": [["Mn", "4a", 0, 0, 0], ["Cu", "4b", 0.5, 0.5, 0.5], ["Au", "8c", 0.25, 0.25, 0.25]], "relaxed_in": "r²SCAN", "starting_structure": "a calculated one from the Alexandria database"}, "values": {"filled_shells": {"Mn 3d": {"electrons_per_atom": 5.5, "centre_eV": -3.49, "lower_mark_eV": -5.8, "upper_mark_eV": -1.8}, "Cu 3d": {"electrons_per_atom": 9.8, "centre_eV": -2.54, "lower_mark_eV": -4.4, "upper_mark_eV": -1.9}, "Au 5d": {"electrons_per_atom": 9.7, "centre_eV": -5.0, "lower_mark_eV": -6.4, "upper_mark_eV": -2.8}}, "states_at_the_fermi_level_per_eV_per_atom": 0.3, "mean_states_per_eV_per_atom_in_ranges_from_the_fermi_level": {"−1.5 to 0 eV": 0.35, "−0.3 to 0 eV": 0.3, "0 to 0.3 eV": 0.3, "0 to 1.5 eV": 0.42}, "shares_at_the_fermi_level_percent": {"Mn 3d": 24, "Au 5d": 10, "Cu 3d": 6, "the rest": 60}, "states_at_the_fermi_level_per_eV_per_atom_of_its_element": {"Mn 3d": 0.28, "Cu 3d": 0.072, "Au 5d": 0.057}}, "ground_state": {"method": "r²SCAN", "program": "our DFT code", "energy_above_hull_meV_per_atom": 36, "magnetic_order": "antiferromagnetic", "kind_of_order_is_decided_in_this_method": false}, "notes_on_the_results": {"notes": ["Within 1.5 eV of the Fermi level the density of states, per eV and atom and averaged over about 0.1 eV, is highest (0.60) at +1.35 eV. Within 1.5 eV of the Fermi level it is lowest (0.29) at −0.10 eV.", "The rest of the states lies in shells that aren't named, such as most elements' outer s, or in no orbital, as between the atoms. At the Fermi level it is so large that the named shells are a poor description. Most metals' empty p shells aren't projected on, so their neighbours' counts and shares take in part of that weight.", "The remaining notes are on the crystal's structure and ground state.", "The magnetic order is undecided, since the lowest states are too close to rank with confidence.", "A non-collinear magnetic order, of which none was calculated, is likely to be lower."]}, "run_times": {"this_property": ["Our DFT code, r²SCAN single point with density of states (8 atoms, 9×9×9 k-mesh, 17×17×17 k-mesh for the density of states, spin-polarised): 39 s on 16 vCPUs (Intel Xeon)."]}}